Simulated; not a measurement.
{"formula": "TlBaVF6", "space_group": "P3m1", "property": "orbital make-up of the electronic states", "method": {"name": "r²SCAN+U (U = 1 eV on V), with Löwdin's projections of the states", "program": "our DFT code", "known_error": "In our tests on eleven compounds of Cr to Ni, VASP's U, which acts on other orbitals than our DFT code's, gave the d states 1 to 9 points more of the valence edge, in one made the lowest empty state another band's, and moved the d states' centre up by up to 0.4 eV and the anion's p down by up to 0.6 in the five where those were compared, while another choice of orbitals often changes a share by 10 to 60% of itself."}, "notes": ["Our DFT code projects the states on free atoms' orbitals, made orthogonal by Löwdin's method, and our own script averages over energy, so counts and shares are approximate.", "A shell's centre is the mean energy of the middle 80% of its filled states, over all its element's atoms, and its marks are the means around their 10% and 90% points. Its count includes its share of the bonds, so a formally empty shell has one too.", "What a shell has below the lowest energy that is counted, as in the 2s bands of N, O and F, is left out, so its count can be short.", "Energies are from the valence-band top, and states are counted down to −12 eV, or −17 for Tl 6s and Ba 5p. A shell may have gaps between its marks, so its centre is a mean and needn't be a level. Weight in a distant band can pull a mark far out, and the centre too.", "The U lowers the filled states of the shell that it acts on and raises the empty ones, so these figures depend on its size.", "The shares of the highest filled and the lowest empty state are means over any states that are degenerate with them. Those within 0.3 eV can differ, since a flatter band nearby can outweigh that state.", "The rest of the states lies in shells that aren't named, such as most elements' outer s, or in no orbital, as between the atoms. Most metals' empty p shells aren't projected on, so their neighbours' counts and shares take in part of that weight.", "The empty d shell of Ba is projected on for the shares, and not for the counts.", "The d shell of Ba is wide enough to take in part of the neighbours' states, so its weight in the filled states can be too high.", "These states are calculated without spin–orbit coupling, which would split Ba 5p and Tl 6p.", "The remaining notes are on the crystal's structure and ground state.", "In our tests on five chlorides and bromides, the gap in r²SCAN with a U was up to 1.5 eV too narrow. We have tested no fluoride, whose gap may be several eV too narrow.", "r²SCAN+U can choose the wrong magnetic order, or give one to a crystal that really has none."], "caution": "The crystal's structure or ground state is in some doubt; see the notes after the results.", "structure": {"cell": {"a": 5.815, "c": 4.604}, "sites": [["Tl", "1a", 0, 0, 0], ["Ba", "1b", "1/3", "2/3", 0.4405], ["V", "1c", "2/3", "1/3", 0.7432], ["F", "3d", 0.4988, 0.5012, 0.9566], ["F", "3d", 0.8249, 0.1751, 0.5027]], "relaxed_in": "r²SCAN+U (U = 1 eV on V)", "starting_structure": "a calculated one from the Alexandria database"}, "values": {"filled_shells": {"Tl 6s": {"electrons_per_atom": 1.9, "centre_eV": -3.23, "lower_mark_eV": -6.4, "upper_mark_eV": -1.8}, "Tl 6p": {"electrons_per_atom": 0.4, "centre_eV": -5.04, "lower_mark_eV": -7.5, "upper_mark_eV": -3.4}, "Ba 5p": {"electrons_per_atom": 5.9, "centre_eV": -11.9, "lower_mark_eV": -12.0, "upper_mark_eV": -11.1}, "V 3d": {"electrons_per_atom": 2.9, "centre_eV": -2.35, "lower_mark_eV": -5.8, "upper_mark_eV": 0.0}, "F 2p": {"electrons_per_atom": 5.7, "centre_eV": -4.53, "lower_mark_eV": -5.8, "upper_mark_eV": -3.5}}, "shares_within_0.3_eV_of_the_valence_band_top_percent": {"V 3d": 79, "F 2p": 19, "the rest": 1}, "shares_within_0.3_eV_of_the_conduction_band_bottom_percent": {"V 3d": 89, "F 2p": 9, "Tl 6p": 1, "Ba 5d": 1, "the rest": 1}, "shares_of_the_highest_filled_state_percent": {"V 3d": 79, "F 2p": 20, "the rest": 1}, "shares_of_the_lowest_empty_state_percent": {"V 3d": 88, "F 2p": 9, "Tl 6p": 1, "the rest": 1}, "other_spins_edge_below_the_valence_band_top_eV": 1.63, "other_spins_edge_above_the_conduction_band_bottom_eV": 1.18, "top_and_bottom_have_opposite_spins": false}, "ground_state": {"method": "r²SCAN+U", "program": "our DFT code", "energy_above_hull_meV_per_atom": 0, "magnetic_order": "ferromagnetic", "kind_of_order_is_decided_in_this_method": false}, "notes_on_the_results": {"notes": ["The highest energy at which Ba 5p holds most of the states is −11.74 eV, and the next band begins 1.45 eV above that.", "The remaining notes are on the crystal's structure and ground state.", "The magnetic order is undecided, since the lowest states are too close to rank with confidence.", "The electrons with a U may settle in several states, and this is the lowest that a search found in this cell."]}, "run_times": {"this_property": ["Our DFT code, r²SCAN+U single point with density of states, 2 runs (9 atoms, 150 k-points, 1,452-point k-mesh for the density of states, spin-polarised): 43 to 44 s each on 16 vCPUs (Intel Xeon).", "Of these, the runs added for the analysis of the shells (methods run: r²SCAN+U) used 12 vCPU-minutes.", "Of these, the runs added for the analysis of the band edges (methods run: r²SCAN+U) used 11 vCPU-minutes.", "A calculation may also rest on runs that weren't added for it."]}}